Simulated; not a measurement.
{"formula": "La4NiO8", "space_group": "Cmmm", "property": "point defect", "of": {"defect": "Ni vacancy"}, "method": {"name": "r²SCAN supercell at one k-point, searched from several starting structures in PBEsol, corrected for its size, and set against HSE06's band edges", "program": "VASP 6.6.1, with our DFT code for the band edges and the permittivity, and pydefect 0.10.1 for the correction"}, "notes": ["Charges from +2 to −4 were calculated, in a supercell of 78 atoms whose images lie 10.6 Å apart. There, at one mean-value k-point, away from Γ, VASP relaxed 42 defect structures with PBEsol, and then, with r²SCAN, the best at each charge that the defect held. A relaxation stops, often at its first step in the second functional, once it is predicted to gain under 4 meV more in the first or 8 meV in the second, and that gain is counted. One that runs out of steps may have up to 50 meV left. The size correction (after Kumagai and Oba) uses a static permittivity taken as 22 to over 200 by axis. In our DFT code's perturbation theory with r²SCAN a polar vibration is imaginary, at 46i cm⁻¹, so the crystal has no static permittivity of its own, and that vibration is taken as real and very soft."], "caution": "Some of these results are doubtful; see the notes after them.", "values": {"stable_charges": null, "transition_levels": null, "formation_energy_with_fermi_level_at_valence_band_top_eV": null, "formation_energy_with_fermi_level_in_mid_gap_eV": null}, "structure": {"cell": {"a": 5.306, "b": 12.715, "c": 5.313}, "sites": [["La", "4i", 0, 0.3675, 0], ["La", "4j", 0, 0.1336, 0.5], ["Ni", "2a", 0, 0, 0], ["O", "4i", 0, 0.1569, 0], ["O", "4j", 0, 0.3123, 0.5], ["O", "8o", 0.2483, 0, 0.2372]], "relaxed_in": "r²SCAN", "starting_structure": "a calculated one from the Alexandria database"}, "ground_state": {"method": "r²SCAN", "program": "our DFT code", "energy_above_hull_meV_per_atom": 53, "magnetic_order": "none"}, "notes_on_the_results": {"notes": ["By its imaginary polar vibration the perfect crystal would distort at 0 K, and these numbers are for the undistorted form.", "The band edges are HSE06's, by our DFT code, 2.2 eV apart. Aligned by the mean electrostatic potential, HSE06's valence-band top lies 0.71 eV below r²SCAN's, and its conduction-band bottom 0.48 eV above r²SCAN's, whose gap is 0.99 eV with the supercell's settings. Unless it is said below, a deep level stays put while those edges move, so its depth changes by that edge's shift.", "The defect's levels aren't settled, since at a charge of −2 a run didn't finish or didn't settle.", "The study goes on without counting those runs of the defect, so none of the numbers below is settled. As the Fermi level rises through the gap, the defect's charge goes from +2 to +1, then −2, then −3. (+2/+1) lies 0.42 eV above the valence-band top and 1.77 eV below the conduction-band bottom. (+1/−2) lies 1.11 eV above the valence-band top and 1.08 eV below the conduction-band bottom. It takes more than one electron at once, but there the charge 0 lies 0.06 eV higher and −1 lies 0.03 eV higher, so near that a negative U isn't shown. (−2/−3) lies 1.67 eV above the valence-band top and 0.52 eV below the conduction-band bottom.", "At a charge of −3, with one unpaired electron and 74% of the atoms' spin on one Ni, its 6 nearest O (at first 1.82 to 2.00 Å away) move by up to 0.5 Å outwards and 0.3 Å inwards, and two O have formed a bond of 1.48 Å. At a charge of −2, with two unpaired electrons and 77% of the atoms' spin on one Ni and two O, its 6 nearest O (at first 1.82 to 2.00 Å away) move by up to 0.5 Å outwards and 0.4 Å inwards, and two O have formed a bond of 1.47 Å. At a charge of +1, with one unpaired electron and 91% of the atoms' spin on four O, its 6 nearest O (at first 1.82 to 2.00 Å away) move by up to 0.5 Å outwards and 0.5 Å inwards, and 4 atoms have between them formed 2 O–O bonds of 1.41 Å. At a charge of +2, its 6 nearest O (at first 1.82 to 2.00 Å away) move by up to 0.5 Å outwards and 0.6 Å inwards, and 4 atoms have between them formed 2 O–O bonds of 1.35 Å.", "Formation energy, not settled: 1.79 eV with the Fermi level in mid-gap (0.28 eV at the valence-band top and −0.86 eV at the conduction-band bottom), with a chemical potential, counted from the element at 0 K, of −2.59 eV for Ni, in equilibrium with solid La₂O₃ from the Materials Project, solid La₂O₂(O₂) (structure by analogy) and solid LaNiO₃ from the Materials Project. By these energies the crystal can't form from O₂ at 1000 K and 1 bar (−1.10 eV for O), so, of the growths that its competing phases allow, the one that needs the least of that gas is taken, whether or not it is the best. Where the energy is below zero, the defect would form until it had moved the Fermi level. These energies put the crystal 53 meV per atom above its competing phases of other formulas, so it is taken as level with them, which narrows the chemical potentials' range or fixes them.", "At a charge of −1 the defect can capture an electron from the conduction-band bottom, which frees 1.11 eV. Its luminescence isn't settled, since with the atoms held the charge of −2 didn't stay on the defect, so these numbers are only for information. The atoms then move, by 2.3 amu^½ Å in mass-weighted distance, and give 0.88 eV to phonons, so the emission peaks at 0.23 eV. Of that relaxation, 0.21 eV is the correction for the cell's size, mostly for the ions' polarisation beyond it. The motion and its forces are only those within the cell. By the forces that set off that motion, the phonons' mean energy is 32 meV, and so the Huang–Rhys factor is 27. That makes the band 0.40 eV wide at half its height in the cold, and 0.53 eV at 300 K. The two states' parabolas cross 0.02 eV up, which is the classical barrier to capture without light. Any error in HSE06's gap passes into these energies. This capture is at the level (−1/−2), 1.08 eV above the valence-band top and 1.11 eV below the conduction-band bottom. That isn't among the levels above, since the state at a charge of −1 misses being stable by 0.03 eV where it comes nearest. In that state, with one unpaired electron and 80% of the atoms' spin on two O, its 6 nearest O (at first 1.82 to 2.00 Å away) move by up to 0.5 Å outwards and 0.4 Å inwards, and two O have formed a bond of 1.47 Å.", "At a charge of 0 and −2 at least one starting structure didn't settle, or rearranged the whole cell, and is left out. At a charge of −2 or above, the vacancy's holes can bond the anions around it in many ways. So further starting structures brought those anions together, or moved one towards the empty site. The most promising new structures, if any, were also relaxed in r²SCAN, and count where it finds them clearly lower. A still lower one isn't ruled out.", "Each charge's spin was chosen at a k-point that splits degenerate levels, and in PBEsol unless another came close there, so a higher one may be the true one. The host's Ni may turn high-spin beside a defect, which wasn't sought, so lower states may have been missed.", "The remaining notes are on the crystal's structure and ground state.", "At its size, the gap in r²SCAN is typically 20 to 40% too narrow, by our tests, and can be under half the real one."], "on_the_method": {"known_error": "This sort of defect wasn't checked systematically, but donors' levels deeper than 0.1 eV were 0.4 eV from measured ones on average, and anion vacancies' 0.6 eV; formation energies were 0.5 eV off for Schottky and Frenkel pairs, nearly all in halides, and a like calculation of neutral oxygen vacancies was 0.8 eV off."}}, "run_times": {"this_property": ["Our DFT code, r²SCAN single point (13 atoms, 75 k-points): 7 s on 4 vCPUs (Intel Xeon).", "Our DFT code, HSE06 single point with band energies (13 atoms, 90 k-points, bands at 4 k-points): 2.6 min on 16 vCPUs (Intel Xeon).", "Our DFT code, r²SCAN single point with band energies (13 atoms, 162 k-points, bands at 4 k-points): 13 s on 4 vCPUs (Intel Xeon).", "Our DFT code, r²SCAN DFPT Γ-point phonons, permittivity and Born charges with their ground state (13 atoms, 120 k-points, further k-points of its own for the field's response): 37 s on 16 vCPUs (AMD EPYC).", "pydefect, finite-size charge corrections, 38 runs: 2 to 5 s each on 4 vCPUs, summing to 2.0 min.", "Its runs, timed or not, include those on the perfect crystal, and any on an element, but not those behind its hull of competing phases."]}}